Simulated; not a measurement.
{"title": "On amorphous AlOF, one Al atom takes 2 C₂H₅ in exchange for the surface's halide", "sort": "ligand exchange", "process": "A model of a step in thermal atomic layer etching. Materials and reagents are varied systematically, so this pair needn't be a known or workable etch.", "surface": "amorphous AlOF. The reacting atom is one of the top Al atoms, chosen for its bonds to F. As prepared it has 4 F and 2 O as neighbours, of which 1 F is terminal. But the starting surface here is a rebuilt form that a search found, 0.21 eV below the prepared one in r²SCAN+rVV10, in which the Al atom has 4 F and 2 O as neighbours. An O and an F have also traded sites about 5 Å from that atom, which gives 0.05 eV of that gain.", "notation": "Each energy is that of its equation's right side less the left, so it's negative where energy is released. What isn't in square brackets is a gas.", "series": [{"series": "On fluorides and fluorinated surfaces, a metal atom takes 2 C₂H₅ in exchange for the surface's halide", "what_changes": "the surface", "here": "amorphous AlOF"}, {"series": "On amorphous AlOF, one Al atom takes 2 of an anionic ligand in exchange for the surface's halide", "what_changes": "the ligand", "here": "C₂H₅"}, {"series": "On amorphous AlOF, one Al atom takes one C₂H₅ after another", "what_changes": "their number", "here": 2}], "method": {"slab": "The slab is the lowest of 16 melts that were quenched within about 25 ps by the learned potential PET-MAD with D3(BJ). Both its sides were relaxed in r²SCAN+rVV10 before its lowest atoms were held. For this record DFT relaxed all but the 50 held atoms of the slab's 108 (Al₃₆O₃₆F₃₆), in a periodic cell of 11.80 by 11.80 Å at 90° (1.39 nm²) that is 30 Å high.", "dft": "Plane-wave PAW DFT in our DFT code, with a cutoff of 570 eV (around which the plane waves fade out), the Γ point alone, Gaussian smearing of 0.02 eV and a dipole correction. Each gas is one molecule in a box, at the same cutoff. Structures were converged on r²SCAN+rVV10's own forces, to 0.03 eV/Å unless a doubt says otherwise, by our optimiser, in which a learned potential only chooses the next point. Each energy is then a single point with a search for lower electronic states, magnetic ones included. The values in HSE06-D3(BJ), rev-vdW-DF2, RPBE and ωB97M-V are such single points on r²SCAN+rVV10's structures, and not those methods' own minima or saddles. RPBE has no dispersion term, so can put a state that dispersion binds, as it does a large adsorbed molecule, far too high.", "search": "Each changed surface was searched with the potential PET-MAD-S 1.6, learned from r²SCAN without spin, with D3(BJ) added, in 432 to 672 relaxations from random starts, short hot dynamics, ligands placed anew and hops of anions. Only forms in which every ligand is whole and bonded to the reacting atom, and no other metal atom has moved by over 1.6 Å, were counted. Those counts include a deeper search, from new starts and with more moves of anions, for the starting surface, the surface with 1 C₂H₅ on its Al atom and 1 F fewer, the surface with 2 C₂H₅ on its Al atom and 2 F fewer and the surface without its Al atom and 3 F. The prepared surface stays the start unless DFT puts another form over 0.1 eV lower. A further search began from a form of the state before that DFT had relaxed. The vacancy was also searched without the limit on moves. More starts were then made from these states' forms and their relatives' (with other ligands, or more or fewer, on this slab or a like one), and most were first relaxed and ranked with a second learned potential. Such a start led DFT to the given form of [the starting surface], [the surface with 1 C₂H₅ on its Al atom and 1 F fewer], [the surface without its Al atom and 3 F] and [the surface without its Al atom and 3 F, with its other metal atoms free to change sites]. This record's counts and times leave out that ranking, and the starts that weren't kept. Molecules' shapes and spins were searched with the learned potential OrbMol-v2. DFT relaxed the lowest one or few of each, and its own lowest is given. A lower form may exist."}, "known_errors": ["This sort missed our check against the temperatures at which chlorosilanes and TiCl₄ begin to etch fluoride powders, which tests only an order. Over 17 cases, the energy of an atom's whole removal from one flat face in r²SCAN+rVV10 put 28 of 38 like pairs (74%) in the measured order, where the mark was 75% and chance gives 50%. Those cases rest on seven slabs, and no other ligand or sort of surface was tested.", "A search with twice the effort and another seed led DFT to a form of one of the changed surfaces over 0.1 eV lower in 11 of 46 repeated cases (by up to 1.33 eV). Those repeats were made without any deeper search. On halides, slabs with 1.5 to 2.1 times the atoms changed 12 cases' energies by 0.076 eV on average (2.1% of their mean size), and by at most 0.22. VASP, on the same structures and where it found the same total moments, changed 26 cases' energies by 0.035 eV on average (1.3% of their mean size), and by at most 0.18. A finer k-mesh changed 24 cases' energies by 0.007 eV on average (0.2% of their mean size), and by at most 0.08.", "With two or more ligands on the atom, one search alone can miss a far lower form. ", "Molecules and crystals passed our check of the changes between like cases, against measured or tabulated enthalpies, which include the vibrations that these energies lack. r²SCAN+rVV10's mean errors, with their shares of the enthalpies' mean size, were 0.17 eV (5%) for 19 sublimations of halides, 0.10 eV (9%) for 13 gaseous dimers and adducts, 0.31 eV (33%) for 9 gas reactions that each exchange two to four F for Cl (half of it from InF₃ alone) and 0.33 eV (35%) for 4 reactions that form gaseous acetylacetonates. In the first two groups its values mostly lie above the enthalpies. On r²SCAN+rVV10's structures the four shares were 4, 8, 50 and 52% in HSE06-D3(BJ); 11, 10, 39 and 46% in rev-vdW-DF2; 43, 42, 41 and 53% in RPBE; 4, 5, 35 and 24% in ωB97M-V.", "Energies are electronic ones, extrapolated to no smearing, with no zero-point, thermal or entropy terms and no spin–orbit coupling. They hold for this slab and coverage, and the slab's size wasn't varied for this case.", "These are differences between minima. No barrier was calculated, nor any decomposition of the ligands, and each gas is the one written molecule, though some would condense or form larger ones."], "doubts": ["An amorphous surface has many unlike sites, and this is one site of one small model."], "values": [{"quantity": "energy to take up the last ligand from its acid", "definition": "[the surface with 1 C₂H₅ on its Al atom and 1 F fewer] + C₂H₆ → [the surface with 2 C₂H₅ on its Al atom and 2 F fewer] + HF", "eV": {"r²SCAN+rVV10": 3.12, "HSE06-D3(BJ)": 2.89, "rev-vdW-DF2": 3.06, "RPBE": 3.42, "ωB97M-V": 3.08}, "agreement": "The 4 methods with dispersion agree on the sign, and span 0.23 eV, or 7% of r²SCAN+rVV10's value. RPBE, without dispersion, has the same sign as r²SCAN+rVV10."}, {"quantity": "energy for the atom to leave with its ligands", "definition": "[the surface with 2 C₂H₅ on its Al atom and 2 F fewer] → [the surface without its Al atom and 3 F] + AlF(C₂H₅)₂", "eV": {"r²SCAN+rVV10": 4.27, "HSE06-D3(BJ)": 4.1, "rev-vdW-DF2": 3.29, "RPBE": 0.85, "ωB97M-V": 4.14}, "agreement": "The 4 methods with dispersion agree on the sign, and span 0.98 eV, or 23% of r²SCAN+rVV10's value. RPBE, without dispersion, has the same sign as r²SCAN+rVV10."}, {"quantity": "energy for the atom to leave as its plain halide", "definition": "[the starting surface] → [the surface without its Al atom and 3 F] + AlF₃", "eV": {"r²SCAN+rVV10": 5.57, "HSE06-D3(BJ)": 5.24, "rev-vdW-DF2": 4.59, "RPBE": 2.79, "ωB97M-V": 5.41}, "agreement": "The 4 methods with dispersion agree on the sign, and span 0.98 eV, or 18% of r²SCAN+rVV10's value. RPBE, without dispersion, has the same sign as r²SCAN+rVV10."}, {"quantity": "energy of the whole removal from this site", "definition": "[the starting surface] + 2 C₂H₆ → [the surface without its Al atom and 3 F] + AlF(C₂H₅)₂ + 2 HF", "eV": {"r²SCAN+rVV10": 9.58, "HSE06-D3(BJ)": 8.98, "rev-vdW-DF2": 8.4, "RPBE": 6.59, "ωB97M-V": 9.29}, "agreement": "The 4 methods with dispersion agree on the sign, and span 1.18 eV, or 12% of r²SCAN+rVV10's value. RPBE, without dispersion, has the same sign as r²SCAN+rVV10."}, {"quantity": "energy of the vacancy's healing", "definition": "[the surface without its Al atom and 3 F] → [the surface without its Al atom and 3 F, with its other metal atoms free to change sites]", "eV": {"HSE06-D3(BJ)": -0.72, "rev-vdW-DF2": -0.57, "RPBE": -0.14, "ωB97M-V": -0.73}}, {"quantity": "dimerisation energy of the product", "definition": "2 AlF(C₂H₅)₂ → (AlF(C₂H₅)₂)₂", "eV": {"r²SCAN+rVV10": -2.04, "HSE06-D3(BJ)": -1.92, "rev-vdW-DF2": -1.75, "RPBE": -1.28, "ωB97M-V": -1.96}, "agreement": "The 4 methods with dispersion agree on the sign, and span 0.29 eV, or 14% of r²SCAN+rVV10's value. RPBE, without dispersion, has the same sign as r²SCAN+rVV10."}, {"quantity": "energy to take up the last ligand from another reagent", "definition": "[the surface with 1 C₂H₅ on its Al atom and 1 F fewer] + Zn(C₂H₅)₂ → [the surface with 2 C₂H₅ on its Al atom and 2 F fewer] + ZnF(C₂H₅)", "eV": {"r²SCAN+rVV10": 1.8, "HSE06-D3(BJ)": 1.67, "rev-vdW-DF2": 1.79, "RPBE": 2.14, "ωB97M-V": 1.82}, "agreement": "The 4 methods with dispersion agree on the sign, and span 0.15 eV, or 8% of r²SCAN+rVV10's value. RPBE, without dispersion, has the same sign as r²SCAN+rVV10."}, {"quantity": "energy of the whole removal from this site by that reagent", "definition": "[the starting surface] + 2 Zn(C₂H₅)₂ → [the surface without its Al atom and 3 F] + AlF(C₂H₅)₂ + 2 ZnF(C₂H₅)", "eV": {"r²SCAN+rVV10": 6.94, "HSE06-D3(BJ)": 6.55, "rev-vdW-DF2": 5.87, "RPBE": 4.02, "ωB97M-V": 6.76}, "agreement": "The 4 methods with dispersion agree on the sign, and span 1.07 eV, or 15% of r²SCAN+rVV10's value. RPBE, without dispersion, has the same sign as r²SCAN+rVV10."}], "notes": ["In the search for the surface with 2 C₂H₅ on its Al atom and 2 F fewer, the learned potential met a form 0.63 eV below its own lowest, in which a ligand was no longer bonded to the reacting atom, and which DFT didn't calculate. That form was passed over, so the state may be metastable.", "With 2 C₂H₅, 1 of the surface's own O has changed site. That state's energy includes this, on which the methods can differ much.", "Around the vacancy, 1 of the surface's own O has changed site. That state's energy includes this, on which the methods can differ much.", "The energies of leaving and removal are to the vacancy at the atom's own site. Adding the energy of healing gives them once its neighbours have moved."], "states": {"about": "All of these are r²SCAN+rVV10's, unless a key names another method. An atom's number is its place in the cell, and a bonded neighbour is any atom within about 1.3 times the sum of the covalent radii. A slab's gap and edges are those of the whole thin slab at its k-points, surface states and underside included, so they aren't the material's own. Where a molecule has no bound empty level, its LUMO is a state of its box. The dipole is the whole cell's, and is positive where its positive end is on top. Numbers differ from state to state. Positions are those of the reacting atom, its ligands and their bonded neighbours, or of the atoms around a vacancy, with the vacuum along +z.", "each": [{"state": "the starting surface", "formula": "Al₃₆O₃₆F₃₆", "other_starts_relaxed_by_dft_lie_higher_by_eV": [0.05, 0.17, 0.21], "bonded_neighbours_Å": {"Al1": "F51 1.67, F59 1.93, F38 1.97, F57 2.10, O92 1.83, O83 1.92"}, "bonds_that_tie_it_to_the_surface_Å": {"Al1": [1.83, 1.92, 1.93, 1.97, 2.1]}, "bader_charges_e": {"Al1": 2.63}, "gap_eV": {"r²SCAN+rVV10": 4.72, "HSE06-D3(BJ)": 5.81}, "band_edges_from_the_vacuum_eV": {"r²SCAN+rVV10": {"highest_filled": -8.17, "lowest_empty": -3.46}, "HSE06-D3(BJ)": {"highest_filled": -9.03, "lowest_empty": -3.23}}, "dipole_e_Å": -0.18, "positions_Å": "Al1 8.30 4.44 13.32; F38 10.25 4.76 13.24; F51 8.59 3.05 14.20; F57 8.59 6.01 14.68; F59 6.50 4.71 13.95; O83 7.48 3.70 11.75; O92 8.21 5.95 12.31"}, {"state": "the surface with 1 C₂H₅ on its Al atom and 1 F fewer", "formula": "Al₃₆C₂H₅O₃₆F₃₅", "other_starts_relaxed_by_dft_lie_higher_by_eV": [0.07, 0.07, 0.42, 0.47, 0.47, 0.7, 1.07], "bonded_neighbours_Å": {"Al1": "O91 1.83, O82 1.89, C108 1.95, F58 1.95, F38 2.08"}, "bonds_that_tie_it_to_the_surface_Å": {"Al1": [1.83, 1.89, 1.95, 2.08]}, "ligands'_bonds_to_metal_atoms_Å": ["C₂H₅: C108–Al1 1.95"], "rise_from_its_starting_place_Å": -0.03, "bader_charges_e": {"Al1": 2.53, "C108": -0.64, "sum over the ligands": -0.72}, "gap_eV": {"r²SCAN+rVV10": 4.28, "HSE06-D3(BJ)": 5.2}, "dipole_e_Å": -0.1}, {"state": "the surface with 2 C₂H₅ on its Al atom and 2 F fewer", "formula": "Al₃₆C₄H₁₀O₃₆F₃₄", "other_starts_relaxed_by_dft_lie_higher_by_eV": [0.07, 0.17, 0.17, 0.17, 0.17], "bonded_neighbours_Å": {"Al1": "O90 1.82, O81 1.93, C114 1.96, C107 2.28, H109 1.97, F56 2.01"}, "bonds_that_tie_it_to_the_surface_Å": {"Al1": [1.82, 1.93, 2.01]}, "ligands'_bonds_to_metal_atoms_Å": ["C₂H₅: C107–Al1 2.28, C107–Al21 2.02", "C₂H₅: C114–Al1 1.96"], "rise_from_its_starting_place_Å": 0.09, "bader_charges_e": {"Al1": 2.5, "C107": -0.87, "C114": -0.64, "sum over the ligands": -1.52}, "gap_eV": {"r²SCAN+rVV10": 4.32, "HSE06-D3(BJ)": 5.22}, "band_edges_from_the_vacuum_eV": {"r²SCAN+rVV10": {"highest_filled": -7.48, "lowest_empty": -3.16}, "HSE06-D3(BJ)": {"highest_filled": -8.14, "lowest_empty": -2.92}}, "dipole_e_Å": 0.06, "positions_Å": "Al1 8.19 4.42 13.41; Al21 5.51 5.84 13.52; F56 8.55 5.91 14.71; O81 7.34 3.68 11.84; O90 8.29 5.86 12.30; C107 6.29 4.39 14.68; C108 5.93 5.12 16.01; H109 7.16 3.78 14.96; H110 5.56 3.61 14.47; H111 5.03 5.74 15.94; H112 6.74 5.76 16.34; H113 5.73 4.39 16.80; C114 9.24 2.97 14.22; C115 9.71 3.22 15.66; H116 10.10 2.75 13.58; H117 8.61 2.07 14.20; H118 8.87 3.44 16.33; H119 10.38 4.08 15.70; H120 10.24 2.37 16.08"}, {"state": "C₂H₆", "formula": "C₂H₆", "bonded_neighbours_Å": {"H1": "C2 1.09"}, "bader_charges_e": {"H1": -0.02, "C2": 0.06}}, {"state": "HF", "formula": "HF", "bonded_neighbours_Å": {"H1": "F2 0.92"}, "bader_charges_e": {"H1": 0.72, "F2": -0.72}}, {"state": "the surface without its Al atom and 3 F", "formula": "Al₃₅O₃₆F₃₃", "other_starts_relaxed_by_dft_lie_higher_by_eV": [0.07, 0.2, 0.29, 0.48], "bonded_neighbours_Å": {"F53": "Al2 1.87, Al7 2.02, Al22 2.11", "F55": "Al20 1.65", "O79": "Al6 1.68, Al22 1.73", "F37": "Al30 1.81, Al2 2.04", "Al22": "O79 1.73, O78 1.76, O81 1.82, O70 1.88, F53 2.11", "Al2": "O77 1.79, O100 1.83, O98 1.85, F53 1.87, F37 2.04", "Al30": "O94 1.76, O83 1.76, F37 1.81, F41 1.97, F54 2.11", "Al7": "O77 1.74, O97 1.76, O70 1.77, O83 1.82, F53 2.02"}, "gap_eV": {"r²SCAN+rVV10": 4.29, "HSE06-D3(BJ)": 5.41}, "dipole_e_Å": -0.19, "positions_Å": "Al2 20.20 7.27 13.61; Al7 21.09 7.03 10.95; Al22 18.78 5.18 10.91; Al30 23.31 5.81 12.74; F37 21.96 6.26 13.87; F53 20.14 5.91 12.34; F55 18.23 4.63 14.16; O79 19.24 3.65 11.57"}, {"state": "AlF(C₂H₅)₂", "formula": "AlC₄H₁₀F", "bonded_neighbours_Å": {"Al1": "F2 1.66, C3 1.95, C10 1.95"}, "bader_charges_e": {"Al1": 2.39, "F2": -0.89, "C3": -0.71, "C10": -0.71}, "homo_lumo_gap_eV": {"r²SCAN+rVV10": 5.49, "HSE06-D3(BJ)": 6.07}, "positions_Å": "Al1 7.94 8.82 8.05; F2 7.64 7.51 7.08; C3 8.34 10.51 7.17; C4 8.61 11.69 8.12; H5 7.51 10.75 6.50; H6 9.19 10.36 6.50; H7 7.76 11.89 8.77; H8 8.83 12.61 7.57; H9 9.47 11.50 8.77; C10 7.86 8.53 9.97; C11 7.52 7.10 10.42; H12 7.14 9.24 10.40; H13 8.82 8.84 10.40; H14 8.25 6.38 10.05; H15 6.55 6.79 10.04; H16 7.50 7.01 11.51"}, {"state": "AlF₃", "formula": "AlF₃", "bonded_neighbours_Å": {"Al1": "F4 1.63, F3 1.63, F2 1.63"}, "bader_charges_e": {"Al1": 2.6, "F4": -0.87}}, {"state": "the surface without its Al atom and 3 F, with its other metal atoms free to change sites", "formula": "Al₃₅O₃₆F₃₃", "other_starts_relaxed_by_dft_lie_higher_by_eV": [0.17, 0.2, 0.35, 0.63, 0.95, 1.04], "bonded_neighbours_Å": {"Al34": "F50 1.65, O79 1.75, O88 1.78, O98 1.83", "F50": "Al34 1.65", "O88": "Al34 1.78, Al7 1.92, Al2 2.00, Al22 2.03", "O79": "Al34 1.75, Al6 1.76, Al22 1.91", "Al2": "O77 1.76, O98 1.86, O88 2.00, F54 1.80, F37 1.88", "F37": "Al30 1.85, Al2 1.88", "Al20": "F40 1.66, O81 1.78, O86 1.79, O98 1.84", "Al30": "O83 1.74, O94 1.74, F37 1.85, F41 1.93, F55 2.10"}, "gap_eV": {"r²SCAN+rVV10": 4.68, "HSE06-D3(BJ)": 5.76}, "dipole_e_Å": -0.18}, {"state": "(AlF(C₂H₅)₂)₂", "formula": "Al₂C₈H₂₀F₂", "bonded_neighbours_Å": {"Al1": "F18 1.83, F2 1.83, C10 1.95, C3 1.95", "Al17": "F18 1.83, F2 1.83, C26 1.95, C19 1.95"}, "bader_charges_e": {"Al1": 2.44, "Al17": 2.44, "F18": -0.92, "C26": -0.69}}, {"state": "Zn(C₂H₅)₂", "formula": "ZnC₄H₁₀", "bonded_neighbours_Å": {"Zn1": "C2 1.93, C9 1.93"}, "bader_charges_e": {"Zn1": 0.78, "C9": -0.31}}, {"state": "ZnF(C₂H₅)", "formula": "ZnC₂H₅F", "bonded_neighbours_Å": {"Zn1": "F2 1.74, C3 1.90"}, "bader_charges_e": {"Zn1": 0.99, "F2": -0.72, "C3": -0.27}}]}, "run_times": ["r²SCAN+rVV10 relaxation in our DFT code, with the learned potential PET-MAD choosing the steps, 31 runs (104 to 120 atoms): 40 to 264 s each on 16 vCPUs (AMD EPYC, AMD EPYC 9755, Intel Xeon, Intel Xeon 6975P-C).", "r²SCAN+rVV10 single point in our DFT code, with a search for lower electronic states, 31 runs (104 to 120 atoms): 45 to 262 s each on 16 vCPUs (AMD EPYC, AMD EPYC 9755, AMD EPYC 9R45, Intel Xeon, Intel Xeon 6975P-C).", "search for low forms with the learned potential PET-MAD and D3(BJ), 12 runs (104 to 120 atoms): 757 to 4,035 s each on 16 vCPUs (AMD EPYC, Intel Xeon).", "search for low forms with the learned potential PET-MAD and D3(BJ) (108 atoms): 3,454 s on 32 vCPUs (AMD EPYC).", "rev-vdW-DF2 single point in our DFT code, with a search for lower electronic states, 5 runs (104 to 120 atoms): 74 to 127 s each on 16 vCPUs (AMD EPYC 9755, Intel Xeon).", "RPBE single point in our DFT code, with a search for lower electronic states, 5 runs (104 to 120 atoms): 40 to 77 s each on 16 vCPUs (AMD EPYC 9755, Intel Xeon).", "HSE06-D3(BJ) single point in our DFT code, with a search for lower electronic states, 5 runs (104 to 120 atoms): 12 to 19 s each on one H100.", "ωB97M-V single point in our DFT code, with a search for lower electronic states, 5 runs (104 to 120 atoms): 28 to 35 s each on one H100.", "search for a molecule's low forms with the learned potential OrbMol-v2, 7 runs (2 to 31 atoms): 11 to 212 s each on 8 vCPUs (AMD EPYC, Intel Xeon).", "r²SCAN+rVV10 relaxation of a molecule in our DFT code, with the learned potential OrbMol-v2 choosing the steps, 7 runs (2 to 32 atoms): 12 to 97 s each on 16 vCPUs (AMD EPYC).", "r²SCAN+rVV10 single point of a molecule in our DFT code, with a search for lower electronic states, 6 runs (2 to 16 atoms): 29 to 80 s each on 8 vCPUs (AMD EPYC).", "rev-vdW-DF2 single point of a molecule in our DFT code, with a search for lower electronic states, 6 runs (2 to 16 atoms): 18 to 55 s each on 8 vCPUs (AMD EPYC).", "RPBE single point of a molecule in our DFT code, with a search for lower electronic states, 6 runs (2 to 16 atoms): 9 to 28 s each on 8 vCPUs (AMD EPYC).", "HSE06-D3(BJ) single point of a molecule in our DFT code, with a search for lower electronic states, 3 runs (2 to 8 atoms): 19 to 24 s each on 8 vCPUs (AMD EPYC).", "ωB97M-V single point of a molecule in our DFT code, with a search for lower electronic states, 3 runs (2 to 8 atoms): 63 to 66 s each on 8 vCPUs (AMD EPYC).", "HSE06-D3(BJ) single point of a molecule in our DFT code, with a search for lower electronic states, 3 runs (9 to 16 atoms): 10 to 19 s each on one H200.", "ωB97M-V single point of a molecule in our DFT code, with a search for lower electronic states, 3 runs (9 to 16 atoms): 15 to 24 s each on one H200.", "r²SCAN+rVV10 single point of a molecule in our DFT code, with a search for lower electronic states (32 atoms): 60 s on 16 vCPUs (AMD EPYC).", "rev-vdW-DF2 single point of a molecule in our DFT code, with a search for lower electronic states (32 atoms): 95 s on 16 vCPUs (Intel Xeon).", "RPBE single point of a molecule in our DFT code, with a search for lower electronic states (32 atoms): 47 s on 16 vCPUs (AMD EPYC 9755).", "HSE06-D3(BJ) single point of a molecule in our DFT code, with a search for lower electronic states (32 atoms): 167 s on 16 vCPUs (AMD EPYC 9755).", "ωB97M-V single point of a molecule in our DFT code, with a search for lower electronic states (32 atoms): 483 s on 16 vCPUs (AMD EPYC 9755)."]}